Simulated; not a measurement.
{"formula": "ScInAl", "space_group": "P-6m2", "property": "optical response and colour of a metal", "method": {"name": "r²SCAN", "program": "dft", "known_error": "In our tests on 21 metals, its reflectance near 633 nm missed the measured one by 4 percentage points in the median, but by 19 to 28 in copper, TiN and AuAl₂, and in an earlier test by 38 in VN."}, "notes": ["The spectrum is that of independent particles, without local fields or spin–orbit coupling. The free electrons' damping isn't calculated, but taken as 0.1 eV. The transitions between bands are smeared by 0.1 eV, and their lifetimes, which would smooth peaks and dips, are left out.", "A reflectance is a flat surface's at normal incidence, and the colour is that of its mirror reflection in daylight. They and ε are means over polarisations. The film is free-standing and has that mean ε, and the sunlight is AM1.5G. The sphere is far smaller than the wavelength, and a value for a range is a mean over photon energy. The dip is the lowest clear local minimum from 390 to 750 nm, and its place is only rough.", "The lowest plasmon is taken as the first energy at which ε₁ rises through zero with an ε₂ under 2, or under 5 if that zero is sharp. The strongest peak of energy loss can lie far higher. Over 8 eV ε₁ often grazes zero, so the plasmon can be many eV wide, and another zero could have counted. Its energy hasn't been tested against measurement."], "values": {"unscreened_plasma_energy_of_free_electrons_eV": 4.32, "least_unscreened_plasma_energy_over_polarisations_eV": 3.54, "polarisation_of_plasmon_and_onset": "along c", "lowest_plasmon_eV": 13.68, "interband_onset_eV": null, "reflectance_percent": {"450 nm": 53, "550 nm": 50, "633 nm": 51, "650 nm": 52}, "permittivity_at_633_nm": {"ε1": 1.5, "ε2": 18}, "dip_in_reflectance": {"wavelength_nm": 420, "reflectance_percent": 49}, "interband_ε2": {"0.5 eV": 28, "0.75 eV": 36, "1 eV": 37, "1.25 eV": 33, "1.5 eV": 28, "2 eV": 18, "3 eV": 19, "5 eV": 7.6}, "colour_CIELAB": {"L*": 76, "a*": 0, "b*": -2, "C*": 2}, "sunlight_absorbed_by_an_opaque_piece_percent": 43, "daylight_through_a_10_nm_film_percent": 23, "width_of_hyperbolic_range_eV": 0.0, "absorption_of_a_small_sphere_in_water_um2_per_um3": {"400 to 700 nm": 12, "700 to 1350 nm": 5.1}, "mean_interband_ε2_from_800_to_2500_nm": 33}, "structure": {"cell": {"a": 4.645, "c": 3.266}, "sites": [["Sc", "1a", 0, 0, 0], ["In", "1d", "1/3", "2/3", 0.5], ["Al", "1f", "2/3", "1/3", 0.5]], "relaxed_in": "r²SCAN", "starting_structure": "a calculated one from the Alexandria database"}, "ground_state": {"method": "r²SCAN", "program": "dft", "energy_above_hull_meV_per_atom": 86, "magnetic_order": "none"}, "notes_on_the_results": {"notes": ["The free electrons' plasma energy is 4.32 eV (3.5 across c and 5.6 along c). The plasmon is given for light polarised along c, where the crystal conducts best. That polarisation's ε₁ first rises through zero at 1.82 eV, but with an ε₂ of 16 that is too damped to count as a plasmon. The lowest zero that is sharp, or has little loss, is the plasmon at 13.68 eV.", "Up to 8 eV, the mean ε₂ of the transitions between bands has a local peak of 39 at 0.9 eV. For light polarised along c, the ε₂ of the transitions between bands is already over 1 at 0.3 eV, the lowest energy that is looked at, so no onset is given. A clear window, in which it stays under 1 just above the plasmon, is looked for only where the plasmon lies under 5 eV.", "At 633 nm, depending on the polarisation, it reflects 53% across c and 46% along c, a contrast of 7 points.", "The absorption of a small sphere of it in water has no strong, clear peak between 0.5 and 5 eV, but rises to 54 μm² per μm³ by 5 eV. The sphere's plasmon needs ε₁ near −3.5 and a small ε₂.", "From 0.50 eV to 1.45 eV, ε₁ is negative for one polarisation and positive for another, and that is the widest of several such stretches. But to count as hyperbolic it has to be larger in size than ε₂ in both, and no such range is 0.05 eV wide. Within that stretch it comes nearest at 0.72 eV, where ε is 15 + 47i across c and −24 + 27i along c."]}, "run_times": {"this_property": ["r²SCAN single point with independent-particle optics (3 atoms, 1,300 k-points, 39 bands, k·p interpolation between the k-points): 50 s on 4 vCPUs (Intel Xeon)."]}}